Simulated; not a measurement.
{"material": "amorphous B₇₂Si₂₀C₈ at 2.234 g/cm³", "family": "covalent amorphous films", "design": {"base": "B", "second": "C", "second_percent": 8, "third": "Si", "third_percent": 20, "fourth": null, "fourth_percent": 0, "packing": 91}, "nominal_atomic_percent": {"B": 72.0, "C": 8.0, "Si": 20.0}, "method": "One cell of this glass, which learned potentials quenched from the melt and DFT then relaxed. One cell's values scatter about the glass's. Springs hindered gas molecules from forming while it was hot, and where there is Si they also hinder any O from bonding to C or H. The density is an input. So fast a quench leaves far more dangling bonds than a real film has, and the composition may really crystallise or unmix. VASP then calculated the cells in r²SCAN+rVV10 at one k-point, without spin. A cell counts as relaxed if no force is over 0.15 eV/Å. A learned potential proposes how the ions follow a strain or a field, and directions in which it slides are pinned. That can leave one cell's modulus a fifth too high. The moduli are Voigt's averages, an upper bound. Neighbours are counted within 0.4 Å of the sum of their covalent radii but not across four-membered rings, and their means are over the atoms other than hydrogen. The mean bond length averages each kind of bond's median, and leaves out bonds to hydrogen. The formation energy is from the elements' crystals and molecules, whose runs had their own cutoff and k-meshes, with no correction. The electrons' responses are plain r²SCAN's. The spectrum is of independent electrons on a finer mesh, with the empty bands raised by HSE06's shift. The index is at 633 nm, from ε∞ in a finite field, with that spectrum's dispersion. A defect's absorption can pull a cell's index below √ε∞.", "check_against_measurements": {"summary": "Against measurements on deposited films, at their measured densities, this method's mean error, and its root-mean-square error in a change, were: Young's modulus 15% high and 31% (9 cases, and 4 with no value); index 31% high and 76% (10 cases, and 7 with no value); dielectric constant κ 4% low and 23% (13 cases, and 1 with no value). Over amorphous materials of all sorts, they were 1% high and 2% for 50 bond lengths, and 1% high and 13% for 53 coordination numbers. The index did no better than predicting no change. No formation energy or thermal conductivity was compared.", "properties": {"Young's modulus": {"bar": "missed, with an error in a change of 31%, against a bar of 22% and 143% for predicting no change", "least_change_taken_as_resolved": "37%"}, "dielectric constant κ": {"bar": "missed, with an error in a change of 23%, against a bar of 15% and 40% for predicting no change", "least_change_taken_as_resolved": "27%"}, "mean bond length": {"bar": "missed, with an error in a change of 2.7% among films, against a bar of 2% and 22% for predicting no change", "least_change_taken_as_resolved": "4%"}, "mean coordination number": {"bar": "missed, with an error in a change of 13% (15% among films), against a bar of 10% and 69% for predicting no change", "least_change_taken_as_resolved": "17%"}}, "failed": {"refractive index": "an error in a change of 76%, against a bar of 3.5% and 18% for predicting no change"}}, "atoms_in_the_cell": {"B": 72, "C": 8, "Si": 20}, "density_g_per_cm3": 2.234, "youngs_modulus_gpa": 234.044, "mean_coordination": 5.08, "mean_bond_length_angstrom": 1.874, "formation_energy_ev_per_atom": 0.24, "pressure_gpa": -8.906, "bulk_modulus_gpa": 117.531, "shear_modulus_gpa": 100.18, "hse06_gap_between_levels_at_gamma_ev": 0.206, "failures": ["It gave no response to a field. The electrons didn't reach self-consistency."], "structure_from_the_learned_potential": {"cubic_cell_side_angstrom": 10.22, "positions_angstrom": {"B": [[8.079, 8.718, 6.197], [0.139, 0.883, 9.221], [4.012, 6.447, 3.402], [1.463, 0.694, 6.011], [9.893, 5.792, 9.185], [2.358, 2.623, 2.923], [4.859, 8.52, 3.193], [0.9, 8.968, 1.558], [1.286, 7.619, 0.449], [3.032, 4.129, 3.879], [6.54, 8.707, 2.404], [8.557, 3.191, 4.045], [3.605, 4.569, 1.628], [10.022, 7.025, 3.517], [4.909, 7.089, 0.553], [8.163, 2.256, 7.519], [2.294, 7.351, 9.228], [3.569, 5.16, 6.797], [8.823, 7.166, 8.381], [8.794, 10.09, 6.919], [1.725, 7.986, 7.722], [3.874, 7.568, 1.925], [6.873, 1.66, 5.919], [10.215, 5.664, 2.292], [4.082, 6.791, 9.268], [4.784, 6.489, 7.663], [2.603, 1.987, 6.143], [6.529, 7.777, 0.894], [1.464, 6.048, 1.396], [3.6, 7.995, 7.808], [9.243, 9.89, 8.569], [1.226, 6.161, 8.309], [6.028, 3.236, 5.566], [1.858, 3.474, 0.326], [1.237, 2.465, 1.654], [9.074, 2.107, 9.001], [4.993, 7.16, 4.584], [2.575, 7.847, 6.18], [2.758, 5.669, 9.535], [9.755, 8.094, 0.666], [9.045, 6.999, 2.022], [8.206, 4.112, 7.271], [0.521, 2.634, 8.704], [0.92, 2.311, 5.68], [2.165, 7.654, 1.943], [4.116, 5.116, 8.542], [4.614, 5.905, 1.834], [5.1, 8.666, 1.372], [6.685, 3.123, 7.205], [9.672, 8.594, 2.603], [7.025, 4.586, 6.16], [2.667, 0.997, 4.718], [2.563, 6.15, 5.586], [4.116, 6.942, 6.103], [8.684, 4.454, 5.457], [2.216, 2.775, 4.648], [1.1, 8.278, 3.225], [1.459, 6.424, 3.123], [1.148, 6.794, 6.501], [9.465, 2.394, 5.399], [2.441, 4.572, 8.238], [8.148, 1.472, 4.532], [7.471, 8.616, 9.991], [7.119, 4.259, 4.452], [1.735, 5.234, 6.831], [9.513, 3.986, 8.438], [10.136, 6.367, 0.617], [6.254, 6.056, 1.269], [7.362, 7.083, 2.262], [6.797, 2.553, 4.145], [6.42, 7.892, 3.989], [8.319, 5.276, 8.718]], "C": [[8.537, 1.315, 6.209], [7.198, 8.904, 4.959], [2.394, 4.92, 0.675], [8.877, 8.509, 9.436], [8.325, 7.332, 6.879], [1.993, 3.136, 8.923], [3.729, 3.382, 2.624], [2.658, 5.738, 4.016]], "Si": [[6.191, 5.787, 3.415], [5.789, 9.87, 10.063], [7.093, 4.705, 0.026], [5.225, 2.167, 2.764], [2.0, 9.244, 4.791], [6.083, 1.922, 0.539], [4.568, 9.821, 7.979], [4.396, 0.144, 3.985], [8.29, 2.766, 0.57], [0.911, 9.891, 7.65], [8.076, 9.775, 3.475], [3.371, 1.954, 8.103], [5.308, 3.352, 8.791], [0.244, 3.94, 6.645], [9.754, 3.602, 2.36], [9.568, 6.532, 5.529], [5.864, 10.142, 5.84], [0.868, 0.681, 0.863], [6.83, 6.22, 7.227], [4.018, 3.564, 5.682]]}}, "structure_relaxed_by_dft": {"cubic_cell_side_angstrom": 10.22, "positions_angstrom": {"B": [[8.035, 8.698, 6.236], [0.198, 0.863, 9.18], [3.984, 6.388, 3.401], [1.468, 0.649, 6.003], [9.871, 5.775, 9.185], [2.286, 2.621, 3.003], [4.884, 8.579, 3.167], [0.925, 8.948, 1.538], [1.293, 7.594, 0.433], [3.022, 4.137, 3.895], [6.563, 8.749, 2.402], [8.525, 3.202, 4.015], [3.595, 4.584, 1.641], [10.025, 7.022, 3.522], [4.911, 7.115, 0.564], [8.165, 2.151, 7.474], [2.255, 7.332, 9.218], [3.59, 5.175, 6.781], [8.893, 7.173, 8.381], [8.827, 10.094, 6.863], [1.695, 7.953, 7.719], [3.872, 7.594, 1.949], [6.88, 1.667, 5.935], [0.004, 5.676, 2.287], [4.085, 6.791, 9.283], [4.819, 6.525, 7.658], [2.587, 1.962, 6.157], [6.528, 7.803, 0.88], [1.484, 6.053, 1.389], [3.569, 7.996, 7.826], [9.248, 9.899, 8.588], [1.19, 6.171, 8.276], [6.039, 3.227, 5.575], [1.862, 3.452, 0.298], [1.257, 2.449, 1.647], [9.076, 2.04, 8.963], [4.974, 7.205, 4.578], [2.541, 7.825, 6.161], [2.806, 5.665, 9.563], [9.775, 8.09, 0.657], [9.052, 7.008, 2.016], [8.208, 4.076, 7.285], [0.513, 2.647, 8.592], [0.903, 2.267, 5.772], [2.17, 7.645, 1.941], [4.129, 5.146, 8.571], [4.601, 5.922, 1.837], [5.101, 8.709, 1.373], [6.694, 3.078, 7.214], [9.68, 8.584, 2.612], [7.025, 4.582, 6.191], [2.626, 0.978, 4.709], [2.558, 6.156, 5.587], [4.118, 6.94, 6.117], [8.706, 4.441, 5.481], [2.269, 2.775, 4.708], [1.106, 8.272, 3.223], [1.472, 6.427, 3.111], [1.143, 6.771, 6.45], [9.497, 2.437, 5.32], [2.45, 4.582, 8.229], [8.153, 1.457, 4.509], [7.483, 8.656, 9.964], [7.109, 4.28, 4.475], [1.722, 5.206, 6.837], [9.49, 4.02, 8.475], [10.144, 6.356, 0.622], [6.254, 6.072, 1.299], [7.365, 7.104, 2.248], [6.787, 2.576, 4.131], [6.431, 7.929, 3.953], [8.274, 5.292, 8.74]], "C": [[8.547, 1.3, 6.142], [7.108, 8.901, 5.051], [2.407, 4.899, 0.67], [8.905, 8.522, 9.432], [8.384, 7.322, 6.878], [1.99, 3.134, 8.918], [3.7, 3.415, 2.653], [2.639, 5.734, 4.028]], "Si": [[6.159, 5.804, 3.426], [5.747, 9.933, 10.031], [7.156, 4.72, 0.116], [5.194, 2.168, 2.784], [2.005, 9.21, 4.76], [6.094, 1.957, 0.569], [4.528, 9.844, 7.967], [4.39, 0.17, 3.99], [8.314, 2.73, 0.547], [0.843, 9.84, 7.601], [8.075, 9.782, 3.464], [3.381, 1.978, 8.124], [5.311, 3.329, 8.754], [0.258, 3.913, 6.673], [9.739, 3.627, 2.346], [9.561, 6.512, 5.502], [5.828, 10.182, 5.865], [0.909, 0.661, 0.839], [6.848, 6.223, 7.278], [4.045, 3.541, 5.737]]}}, "run_times": ["melt and quenches on learned NEPs in LAMMPS, and an anneal on PET-MAD-S 1.6, 6 runs (100 atoms): 2,619 to 3,613 s each on 4 vCPUs (AMD EPYC, Intel Xeon).", "r²SCAN+rVV10 relaxation in VASP, 6 runs (100 atoms): 374 to 924 s each on 16 vCPUs (AMD EPYC).", "r²SCAN response to a field in VASP, 2 runs (100 atoms): 621 to 1,176 s each on 16 vCPUs (AMD EPYC, Intel Xeon).", "r²SCAN+rVV10 force constants in VASP, 2 runs (100 atoms): 407 to 590 s each on 16 vCPUs (AMD EPYC).", "r²SCAN+rVV10 elastic constants in VASP, 6 runs (100 atoms): 467 to 1,937 s each on 16 vCPUs (AMD EPYC, Intel Xeon).", "HSE06 levels in VASP, 4 runs (100 atoms): 60 to 88 s each on 16 vCPUs (AMD EPYC, Intel Xeon).", "r²SCAN optical spectrum in VASP, 4 runs (100 atoms): 132 to 252 s each on 16 vCPUs (AMD EPYC).", "r²SCAN response to a field in VASP, with no result, 2 runs: 35 to 2,140 s each on 16 vCPUs (AMD EPYC, Intel Xeon)."]}